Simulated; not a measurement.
{"formula": "La3AlTe6", "space_group": "Cmc2_1", "property": "Bader charges", "method": {"name": "r²SCAN+rVV10, with Bader's analysis of the density", "program": "our DFT code", "known_error": "In our tests on over 100 crystals, our DFT code's and VASP's mean charges of an element differed by 0.01 e in the median, and by about 0.3 e at most, in perchlorates, where our DFT code's match a calculation with all the electrons."}, "notes": ["Sites are numbered by element in the order of the structure's list, and are given only where an element's atoms differ by 0.05 e or more.", "A Bader charge is not an oxidation state: in a salt it's usually smaller, and in an alloy it also counts how the atoms share the space.", "Our own script averages the atoms' charges, and gives any maximum of the density on a bond between two like atoms of a non-metal or metalloid to those atoms.", "The values leave out spin–orbit coupling.", "The remaining notes are on the crystal's structure and ground state.", "The gap in r²SCAN+rVV10 is typically 20 to 30% too narrow, by our tests.", "With spin–orbit coupling a gap in r²SCAN+rVV10 is usually too narrow, so it needn't be nearer the real one than the gap without."], "caution": "The crystal's structure or ground state is in some doubt; see the notes after the results.", "structure": {"cell": {"a": 12.517, "b": 15.355, "c": 7.452}, "sites": [["La", "4a", 0, 0.0986, 0], ["La", "8b", 0.1807, 0.4026, 0.1063], ["Al", "4a", 0, 0.2975, 0.647], ["Te", "4a", 0, 0.2789, 0.2981], ["Te", "4a", 0, 0.458, 0.7836], ["Te", "8b", 0.1626, 0.0357, 0.3024], ["Te", "8b", 0.1676, 0.2359, 0.8146]], "relaxed_in": "r²SCAN+rVV10", "starting_structure": "a calculated one from the Alexandria database"}, "values": {"mean_charges_e": {"La": 1.74, "Al": 1.99, "Te": -1.2}, "charges_of_unlike_sites_e": {"Te1": -1.25, "Te2": -1.27, "Te3": -1.11, "Te4": -1.23}, "mean_basin_volumes_Å3": {"La": 23.9, "Al": 8.8, "Te": 46.2}}, "ground_state": {"method": "r²SCAN+rVV10", "program": "our DFT code", "energy_above_hull_meV_per_atom": 30, "magnetic_order": "none"}, "notes_on_the_results": {"notes": ["The remaining notes are on the crystal's structure and ground state.", "The ground state's band edges weren't searched for again with spin–orbit coupling, so its gap with that may be too wide."]}, "run_times": {"this_property": ["Our DFT code, r²SCAN+rVV10 single point with Bader charges (20 atoms, 54 k-points): 43 s on 16 vCPUs (AMD EPYC)."]}}